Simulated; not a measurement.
{"material": "amorphous SiO₂/largely crystalline HfO₂ with an oxide layer of 50% Lu and 50% Nb, at 3.6×10¹⁴ cations/cm²", "family": "thinner and thicker dipole layers between amorphous silica and largely crystalline hafnia", "design": {"dopant": "Lu", "codopant": "Nb", "share": 50, "cations": 4}, "added_cations_1e14_per_cm2": {"Lu": 1.81, "Nb": 1.81}, "method": "Learned potentials made this structure. NEP89 quenched the two films, and PET-MAD relaxed them, and then, with every mass set to 25 u, melted the middle of the stack at 5000 K, held it at 3200 K for 4.5 ps, cooled it to 1400 K in 9 ps and then to 100 K, and relaxed it. r²SCAN at 500 eV (PAW, Γ point, dipole correction) then relaxed it for up to 12 steps, towards 0.12 eV/Å. Atoms tagged 0 stayed where the potentials put them, and those tagged 2 moved as one body. The undoped stacks' and crystalline oxides' values were calculated beforehand in the DFT code, with the same PAW files. A threshold shift is the vacuum step of a blank, which is the same stack with a layer of HfO₂, less this stack's. The blank's layer has as many cations as this one. What HSE06 adds to the blank is taken from a blank with eight. No cell was tested for whether bonds still join the silica to the hafnia.", "check_against_measurements": "At this dose the method failed its check. With La, Al and Y, mean shifts from the blank were 0.165 V off, where predicting no shift gives 0.166, though the three came out in the measured order. From the stack with no layer, which wasn't the check's zero, they were 0.05 V off. The measured values were interpolated or scaled from other doses, and the other elements and quantities are unchecked at this one. No measured shift was compared for Lu. No measured shift was compared for Nb.", "limits": "There is no silicon channel, gate metal or fixed charge, and the layer was put at the interface by hand. The potentials have no explicit long-range electrostatics. PET-MAD's energies favour large dipoles more than r²SCAN's do, so it probably exaggerates differences between layers. The slab's free faces can set its gap. The melt's height is fixed by an assumed volume for each oxide, which the added thickness mostly repeats.", "note": "This is one small glass. Its step scatters from glass to glass by 0.6 to 1.2 V, depending on the layer, so only the mean of many is a prediction. A state's shares are as the DFT code divides it among the atoms, and another division would give other shares.", "zero_of_the_shifts": "The blank only adds HfO₂ to HfO₂, which should shift nothing, yet its vacuum step lies 0.21 ± 0.05 V from that of the stack with no layer, for an unknown cause. So the zero of these shifts is unsure by about that much, and those from the blank were mostly more negative than the measured ones. This layer's mean shift is negative from the blank and positive from the stack with no layer, so the calculation doesn't show which way it moves a threshold.", "threshold_shift_of_all_cells_V": {"mean": -0.045, "standard_error": 0.076, "cells": 127, "mean_from_the_stack_with_no_layer": 0.175}, "r2SCAN": {"vacuum_step_hafnia_less_silica_eV": -1.473, "slab_gap_eV": 3.155, "highest_filled_state_shares": {"O": 0.95, "Si": 0.0, "Hf": 0.05, "Nb": 0.0, "Lu": 0.0}, "lowest_empty_state_shares": {"O": 0.32, "Si": 0.0, "Hf": 0.06, "Nb": 0.61, "Lu": 0.0}, "threshold_shift_V": -0.369, "largest_force_left_eV_per_angstrom": 0.162, "dopants": {"Lu": {"effective_coordination_number": 5.06, "oxygen_bond_angstrom": 2.218, "share_of_its_oxygens_on_Si": 0.6, "share_of_its_oxygens_on_Hf": 0.5}, "Nb": {"effective_coordination_number": 4.85, "oxygen_bond_angstrom": 1.929, "share_of_its_oxygens_on_Si": 0.18, "share_of_its_oxygens_on_Hf": 0.73}}, "Si_O_Si_bridges": 42, "oxygens_on_one_Si": 12, "O_O_bonds": 0}, "structure_from_the_learned_potentials": {"cell_angstrom": [10.5, 10.5, 28.0], "elements": "O Si O Si O O O Si Si Si Si O O O O O O O Si O O O O O O O O Si Si O O O Si Si Si Si O O O O O Si O Si Si O O Si O O O Si Si Si O O Si O O O O O O O O O O Si Si O O Si O O O Hf Hf O O O O Hf Hf O O Hf O O O Hf Hf O Hf O O O O O O Hf Hf Hf O Hf Hf O O O O O O O O O Hf Hf Hf O O O O Hf Hf O O O Hf O O Hf O Hf Hf O Hf O O O O Hf O O O O Nb O O Lu O O Lu Nb O O O O", "tags": "000111001000100001110011001000101100001100001110000111111100111110111110122111221122221221111121112222111211111111122221222222111121212122122222111111111111", "positions_angstrom": [[5.39, 8.342, 5.811], [2.246, 3.444, 5.895], [2.34, 6.485, 7.879], [3.582, 8.99, 10.748], [9.86, 7.716, 11.676], [9.089, 9.94, 10.791], [1.194, 2.421, 5.177], [0.856, 8.887, 6.393], [8.99, 4.14, 9.546], [4.861, 2.137, 6.509], [2.404, 6.354, 6.25], [0.125, 1.775, 7.502], [8.439, 5.574, 17.814], [1.341, 10.381, 5.956], [5.27, 7.155, 8.126], [6.27, 3.005, 6.521], [5.158, 4.375, 8.37], [5.968, 2.862, 10.233], [2.623, 1.532, 10.75], [9.718, 9.752, 13.373], [3.773, 2.955, 5.602], [7.704, 4.504, 8.405], [1.277, 6.222, 11.927], [3.847, 4.42, 15.794], [3.962, 6.274, 5.881], [1.108, 8.76, 7.991], [2.583, 8.03, 9.959], [6.443, 4.4, 7.374], [5.823, 9.786, 6.424], [7.312, 9.922, 5.836], [7.076, 0.595, 9.938], [1.628, 7.661, 5.655], [9.046, 8.997, 12.111], [7.18, 1.982, 10.768], [0.986, 2.712, 8.482], [5.941, 8.342, 8.982], [6.418, 5.698, 6.382], [5.719, 9.681, 8.053], [3.405, 0.07, 10.48], [3.029, 8.598, 12.291], [4.353, 1.982, 8.06], [0.433, 1.247, 5.999], [5.031, 0.62, 5.951], [8.786, 10.09, 6.388], [2.185, 7.184, 12.934], [5.081, 8.521, 10.364], [8.87, 6.118, 13.635], [1.553, 7.498, 8.892], [9.752, 8.802, 6.125], [9.444, 0.815, 5.536], [1.853, 4.984, 5.56], [4.468, 2.922, 15.583], [10.404, 6.388, 11.013], [7.744, 7.291, 13.96], [9.794, 3.075, 13.603], [1.038, 0.217, 14.923], [6.162, 1.406, 13.726], [8.528, 2.786, 10.327], [0.121, 3.906, 9.129], [8.699, 10.322, 8.004], [7.504, 8.431, 9.378], [9.236, 5.271, 10.733], [5.307, 2.771, 14.222], [0.312, 6.733, 9.495], [1.428, 1.687, 9.659], [2.088, 3.343, 7.494], [3.508, 2.868, 10.33], [8.132, 9.961, 9.472], [4.705, 3.05, 9.25], [7.31, 1.107, 14.9], [3.375, 10.078, 15.742], [5.295, 6.881, 6.524], [3.667, 0.634, 18.149], [7.801, 0.606, 22.819], [7.473, 9.356, 21.005], [7.084, 4.213, 17.328], [7.577, 0.618, 17.012], [0.899, 7.666, 19.184], [10.242, 0.611, 22.768], [4.944, 9.362, 20.809], [3.427, 8.437, 18.601], [4.65, 6.149, 15.021], [1.11, 4.106, 21.294], [2.55, 4.104, 22.821], [4.991, 7.61, 22.767], [8.947, 5.856, 22.394], [0.219, 7.249, 16.605], [7.801, 4.106, 22.823], [2.224, 2.356, 21.006], [10.05, 2.139, 18.666], [7.298, 7.456, 17.39], [0.253, 4.566, 15.848], [10.431, 8.803, 15.314], [6.114, 0.713, 19.069], [2.551, 0.605, 22.82], [3.023, 2.184, 15.778], [1.109, 9.447, 17.13], [0.872, 0.624, 19.198], [7.473, 2.357, 21.007], [3.695, 5.855, 22.395], [3.696, 9.354, 22.394], [6.36, 4.107, 21.296], [6.099, 5.921, 16.694], [10.332, 6.086, 18.385], [10.23, 9.406, 18.758], [2.223, 9.356, 21.006], [6.168, 3.853, 19.083], [6.273, 6.716, 14.082], [7.816, 4.079, 15.385], [0.315, 4.058, 18.792], [8.338, 2.535, 17.538], [8.934, 7.918, 18.446], [9.211, 10.348, 16.151], [1.298, 7.958, 14.057], [4.754, 2.361, 18.788], [1.11, 0.606, 21.295], [8.947, 2.356, 22.396], [10.242, 4.111, 22.764], [10.196, 2.363, 20.81], [0.827, 2.057, 17.062], [7.802, 7.606, 22.82], [1.111, 7.606, 21.292], [8.946, 9.356, 22.395], [2.551, 7.604, 22.818], [10.195, 9.365, 20.809], [10.194, 5.865, 20.809], [5.08, 9.402, 18.702], [1.888, 5.718, 17.744], [5.016, 0.334, 13.478], [2.276, 7.609, 17.315], [2.223, 5.854, 21.006], [1.903, 3.847, 16.996], [6.36, 7.606, 21.294], [3.125, 3.331, 18.429], [6.36, 0.605, 21.294], [7.678, 8.4, 12.757], [7.474, 5.855, 21.008], [10.242, 7.611, 22.765], [6.231, 7.755, 19.081], [3.696, 2.355, 22.396], [4.946, 2.362, 20.812], [4.991, 4.11, 22.767], [4.992, 0.607, 22.766], [4.944, 5.864, 20.811], [2.293, 0.521, 16.795], [3.356, 6.263, 13.498], [5.544, 2.587, 16.804], [2.923, 10.462, 13.624], [2.215, 1.43, 12.285], [8.833, 0.362, 18.658], [9.612, 1.106, 14.354], [9.384, 4.532, 14.597], [6.464, 9.39, 17.087], [7.091, 1.748, 12.387], [3.702, 7.452, 16.002], [8.326, 7.896, 15.391]]}, "structure_after_r2SCAN": {"cell_angstrom": [10.5, 10.5, 28.0], "elements": "O Si O Si O O O Si Si Si Si O O O O O O O Si O O O O O O O O Si Si O O O Si Si Si Si O O O O O Si O Si Si O O Si O O O Si Si Si O O Si O O O O O O O O O O Si Si O O Si O O O Hf Hf O O O O Hf Hf O O Hf O O O Hf Hf O Hf O O O O O O Hf Hf Hf O Hf Hf O O O O O O O O O Hf Hf Hf O O O O Hf Hf O O O Hf O O Hf O Hf Hf O Hf O O O O Hf O O O O Nb O O Lu O O Lu Nb O O O O", "tags": "000111001000100001110011001000101100001100001110000111111100111110111110122111221122221221111121112222111211111111122221222222111121212122122222111111111111", "positions_angstrom": [[5.39, 8.342, 5.811], [2.246, 3.444, 5.895], [2.34, 6.485, 7.879], [3.575, 9.021, 10.725], [9.918, 7.932, 11.482], [9.059, 10.135, 10.714], [1.194, 2.421, 5.177], [0.856, 8.887, 6.393], [8.994, 4.162, 9.516], [4.861, 2.137, 6.509], [2.404, 6.354, 6.25], [0.125, 1.775, 7.502], [8.455, 5.623, 17.498], [1.341, 10.381, 5.956], [5.27, 7.155, 8.126], [6.27, 3.005, 6.521], [5.158, 4.375, 8.37], [5.953, 2.896, 10.254], [2.644, 1.546, 10.736], [9.641, 9.88, 13.289], [3.773, 2.955, 5.602], [7.704, 4.504, 8.405], [1.154, 6.276, 11.928], [3.736, 4.269, 15.373], [3.962, 6.274, 5.881], [1.108, 8.76, 7.991], [2.563, 8.04, 9.972], [6.443, 4.4, 7.374], [5.823, 9.786, 6.424], [7.312, 9.922, 5.836], [6.995, 0.646, 9.807], [1.628, 7.661, 5.655], [9.032, 9.149, 11.982], [7.187, 1.99, 10.681], [0.986, 2.712, 8.482], [5.941, 8.342, 8.982], [6.418, 5.698, 6.382], [5.719, 9.681, 8.053], [3.421, 0.094, 10.424], [3.021, 8.658, 12.265], [4.353, 1.982, 8.06], [0.433, 1.247, 5.999], [5.031, 0.62, 5.951], [8.786, 10.09, 6.388], [2.182, 7.228, 12.829], [5.068, 8.529, 10.351], [8.915, 6.238, 13.242], [1.553, 7.498, 8.892], [9.752, 8.802, 6.125], [9.444, 0.815, 5.536], [1.853, 4.984, 5.56], [4.465, 2.807, 15.224], [10.327, 6.48, 10.969], [7.703, 7.301, 13.624], [9.822, 3.046, 13.186], [1.021, 0.231, 14.774], [6.271, 1.37, 13.603], [8.532, 2.799, 10.271], [0.121, 3.906, 9.129], [8.699, 10.322, 8.004], [7.499, 8.461, 9.394], [9.184, 5.331, 10.681], [5.407, 2.78, 13.915], [0.306, 6.712, 9.452], [1.432, 1.698, 9.664], [2.088, 3.343, 7.494], [3.496, 2.902, 10.311], [8.077, 10.013, 9.432], [4.703, 3.057, 9.248], [7.411, 1.152, 14.793], [3.178, 9.766, 15.849], [5.295, 6.881, 6.524], [3.667, 0.667, 17.976], [7.855, 0.723, 22.394], [7.527, 9.473, 20.58], [7.169, 4.256, 16.936], [7.515, 0.662, 16.887], [0.876, 7.815, 18.797], [10.296, 0.728, 22.343], [4.998, 9.479, 20.384], [3.431, 8.327, 18.286], [4.7, 6.005, 14.648], [1.164, 4.223, 20.869], [2.604, 4.221, 22.395], [5.045, 7.727, 22.342], [9.0, 5.973, 21.969], [0.1, 7.308, 16.319], [7.855, 4.223, 22.398], [2.277, 2.473, 20.581], [10.082, 2.26, 18.258], [7.267, 7.471, 17.042], [0.383, 4.661, 15.282], [10.341, 8.849, 15.077], [6.156, 0.794, 18.621], [2.605, 0.722, 22.395], [3.209, 1.794, 15.328], [1.02, 9.483, 16.86], [0.974, 0.732, 18.654], [7.527, 2.474, 20.582], [3.749, 5.972, 21.97], [3.75, 9.471, 21.969], [6.414, 4.224, 20.87], [6.144, 5.884, 16.289], [10.346, 6.222, 18.063], [10.078, 9.481, 18.333], [2.277, 9.473, 20.581], [6.206, 3.929, 18.674], [6.28, 6.611, 13.645], [7.993, 4.16, 15.001], [0.381, 4.162, 18.374], [8.417, 2.593, 17.121], [8.84, 7.96, 18.191], [9.195, 10.241, 16.186], [1.373, 7.956, 14.034], [4.773, 2.444, 18.388], [1.163, 0.723, 20.87], [9.001, 2.473, 21.971], [10.296, 4.228, 22.339], [10.25, 2.48, 20.385], [0.784, 2.179, 16.56], [7.855, 7.723, 22.394], [1.164, 7.723, 20.867], [9.0, 9.473, 21.97], [2.604, 7.721, 22.393], [10.248, 9.482, 20.383], [10.248, 5.982, 20.384], [5.004, 9.428, 18.288], [1.895, 5.869, 17.31], [5.14, 0.257, 13.519], [2.342, 7.797, 16.815], [2.277, 5.971, 20.58], [1.881, 4.053, 16.598], [6.414, 7.723, 20.869], [3.089, 3.264, 17.919], [6.414, 0.722, 20.868], [7.648, 8.49, 12.503], [7.527, 5.972, 20.583], [10.296, 7.728, 22.34], [6.194, 7.809, 18.701], [3.75, 2.472, 21.971], [4.999, 2.478, 20.386], [5.045, 4.227, 22.342], [5.045, 0.724, 22.341], [4.998, 5.981, 20.385], [2.18, 0.592, 16.731], [3.357, 6.222, 13.205], [5.567, 2.615, 16.454], [3.015, 10.525, 13.7], [2.302, 1.439, 12.284], [8.832, 0.573, 18.533], [9.704, 1.273, 14.34], [9.484, 4.59, 14.082], [6.429, 9.417, 16.748], [7.179, 1.65, 12.27], [3.874, 7.315, 15.682], [8.223, 7.889, 15.079]]}, "run_times": ["melt and quench of 2 cells with the learned potential PET-MAD, 64 runs (156 atoms): 2,317 to 8,830 s each on 4 vCPUs (AMD EPYC, Intel Xeon).", "r²SCAN relaxation, 128 runs (156 atoms): 82 to 700 s each on 16 vCPUs (AMD EPYC, Intel Xeon).", "HSE06 single point, 4 runs (156 atoms): 394 to 645 s each on 16 vCPUs (AMD EPYC, Intel Xeon)."]}